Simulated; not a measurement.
{"formula": "NaLaGa4S8", "space_group": "Fddd", "property": "point defect", "of": {"defect": "La on Na's site"}, "method": {"name": "HSE06 supercell at one k-point, with the atoms held where r²SCAN left them after a search in PBEsol, and corrected for its size", "program": "VASP 6.6.1, with our DFT code for the band gap and the permittivities, and pydefect 0.10.1 for the correction"}, "notes": ["Charges from +2 to 0 were calculated, in a supercell of 56 atoms whose images lie 11.9 Å apart. There, at one mean-value k-point, away from Γ, VASP relaxed ten defect structures with PBEsol, and then, with r²SCAN, the best at each charge that the defect held. A relaxation stops, often at its first step in the second functional, once it is predicted to gain under 4 meV more in the first or 8 meV in the second, and that gain is counted. One that runs out of steps may have up to 50 meV left. The size correction (after Kumagai and Oba) uses a static permittivity of 9.1 to 11.0 by axis.", "Where La has a partly filled d or f shell, its levels are less sure, since its structures and spins come from semilocal functionals, and a hybrid too can misplace such a shell. Much of the conduction-band bottom lies on La, whose 4f levels r²SCAN misplaces, so the defect's levels are less sure than usual.", "Only the nearest neighbours are listed, so longer bonds may be left out.", "The remaining notes are on the crystal's structure and ground state.", "The gap in r²SCAN is typically 20 to 30% too narrow, by our tests."], "caution": "Some of these results are doubtful; see the notes after them.", "values": {"host_band_gap_eV": 3.22, "stable_charges": null, "transition_levels": [{"charges": "+2/+1", "above_valence_band_eV": null, "below_conduction_band_eV": null}, {"charges": "+1/0", "above_valence_band_eV": null, "below_conduction_band_eV": null}]}, "structure": {"origin_choice": 2, "cell": {"a": 12.205, "b": 20.365, "c": 20.518}, "sites": [["Na", "16g", 0.125, 0.125, 0.3719], ["La", "8a", 0.125, 0.125, 0.125], ["La", "8b", 0.125, 0.125, 0.625], ["Ga", "32h", 0.0855, 0.3047, 0.2501], ["Ga", "32h", 0.1244, 0.2612, 0.7522], ["S", "32h", 0.0034, 0.3438, 0.4974], ["S", "32h", 0.0022, 0.0016, 0.0838], ["S", "32h", 0.0042, 0.0019, 0.5834], ["S", "32h", 0.0149, 0.0802, 0.751]], "relaxed_in": "r²SCAN", "starting_structure": "a calculated one from the Materials Project"}, "ground_state": {"method": "r²SCAN", "program": "our DFT code", "energy_above_hull_meV_per_atom": 0, "magnetic_order": "none"}, "notes_on_the_results": {"notes": ["VASP then ran HSE06 on two of the defect's structures and on the perfect cell, with the atoms held. Those are the states that were stable in r²SCAN or might become so, with any other spin that lay lowest in PBEsol but that neither of the two could hold, and the hybrid hasn't tested any other charge. The valence-band top is the perfect cell's highest level, moved by r²SCAN's step from its k-point to the true top, and the gap of 3.2 eV is HSE06's by our DFT code.", "The study in r²SCAN has these doubts. At a charge of +1 the electron settles on La, whose empty 4f levels r²SCAN puts too low, so that charge's energy and levels aren't settled. Whether a charge more negative than +1 is stable isn't known, since that turns on an energy that this method can't give. The hybrid ran only on its structures, so a level beside a charge of +1 isn't settled here either.", "As the Fermi level rises through the gap, the defect's charge seems to go from +2 to +1, then 0. (+2/+1) isn't settled: at a charge of +1, the study in r²SCAN, with self-interaction taken out, traps its electron, and the hybrid binds it less than that study does, and by under 0.6 eV if at all, on a structure from that study. (+1/0) isn't settled: at a charge of +1, the study in r²SCAN, with self-interaction taken out, traps its electron, and the hybrid binds it less than that study does, and by under 0.6 eV if at all, on a structure from that study. It isn't known whether the defect can turn negative.", "Counting from the valence-band top, the study from r²SCAN's energies, in the same gap, has (+2/+1) at 2.64 eV; (+1/0) not settled. That study's energy at a charge of +1 isn't plain r²SCAN's, whose self-interaction tends to spread a carrier. The trapped electron's energy is taken from its orbital, as calculated in the same structure without that carrier. Not all of that study's levels are settled.", "At a charge of +2, it has 8 S at 3.04 to 3.09 Å, where Na had 8 S at 3.06 to 3.16 Å.", "With self-interaction taken out, the study in r²SCAN traps an electron 0.58 eV from the conduction-band bottom, at a charge of +1. Methods can differ by half an eV or more on such a carrier, even on one structure.", "These further numbers aren't settled. A state at a charge of +1 isn't counted, since a carrier is bound less than in r²SCAN with its self-interaction taken out. If it is counted, then by HSE06's own states, at +2 and +1, (+2/+1) lies 0.06 eV below the conduction-band bottom.", "HSE06 often makes so wide a gap too narrow, by a few tenths of an eV or, in the widest, by over 2 eV, so levels may lie further from one edge or both than is given, and one just inside the true gap may be missed."], "on_the_method": {"known_error": "This sort of defect wasn't checked systematically, but donors' levels deeper than 0.1 eV were 0.3 eV from measured ones on average, and anion vacancies' 0.5 eV."}}, "run_times": {"this_property": ["Our DFT code, r²SCAN single point (56 atoms, 2×2×2 k-mesh): 27 s on 4 vCPUs (AMD EPYC).", "Our DFT code, HSE06 single point (56 atoms, 4 k-points): 2.7 min on 32 vCPUs (Intel Xeon).", "Our DFT code, r²SCAN single point with band energies (56 atoms, 3×3×3 k-mesh, bands at 4 k-points): 14 s on 16 vCPUs (AMD EPYC).", "Our DFT code, r²SCAN DFPT Γ-point phonons, permittivity and Born charges with their ground state (56 atoms, 16 k-points, further k-points of its own for the field's response): 8.1 min on 16 vCPUs (AMD EPYC).", "pydefect, finite-size charge corrections, 16 runs: 1 to 3 s each on 4 vCPUs (AMD EPYC), summing to 36 s.", "Its runs, timed or not, include those on the perfect crystal, and the semilocal search for the defect's structures."]}}